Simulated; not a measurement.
{"property": "XPS core-level shifts at a defect", "host": "SiGe, ordered as zinc blende (the real alloy is random)", "formula": "SiGe", "space_group": "F-43m", "defect": "Pt on a site of Si", "symbol": "Pt_Si(-2)", "charge": -2, "series": ["Core-level shifts of the host's atoms around a guest on a site of Si in SiGe, ordered as zinc blende (the real alloy is random)"], "method": "Every value is calculated by DFT, and not measured, in the plane-wave PAW program VASP 6.6.1. The cell has 216 sites, on a lattice from r²SCAN in our DFT code, with one mean-value k-point, a cutoff of 410 eV, a finer grid for the density than usual and the PAW files Ge_GW, Pt and Si_GW. The Ge that gets a hole has Ge_d_GW instead, whose d shell is in the valence, both with the hole and without, but not in the relaxation or the table of atoms. The start is the lowest state of this charge in an earlier search of many sites, shapes and spins, in r²SCAN and HSE06. Its relaxation is in the meta-GGA r²SCAN, as a closed shell. That state's bonds, charges and core levels are used to choose at most three atoms, within 5.5 Å of the defect. On that structure, r²SCAN, the screened hybrid HSE06 and the GGA PBEsol give each one's binding energy as the difference of two total energies (ΔSCF), without and with a whole core hole. Its electron leaves the cell, the valence electrons relax, and the atoms and the other core electrons are held. The hole has no spin, and there is no spin–orbit coupling. Such an energy holds a constant of the PAW file, so only its shift is given, from a reference in the same supercell. Our own code aligns each cell with the perfect one by its far atoms' core levels, and takes out the potential of a charged defect's images, as Kumagai and Oba's point charges (Phys. Rev. B 89, 195205) in the crystal's calculated static permittivity. Bader charges are from critic2, with the smooth valence density summed in the whole density's basins, so they can differ from all-electron ones. The warm-ups start from neutral atoms' density, which in a charged cell draws a harmless warning from VASP's mixer (BRMIX).", "definitions": "A positive shift is to a higher binding energy. It's that between two peaks of one sample, with one Fermi level, in the limit of few defects. A defect that moves the Fermi level also moves all the peaks together, which isn't counted. A charged defect's own potential is counted, with no screening by free carriers or by a nearby defect of the other sign. The initial-state part is from the Kohn–Sham core level in the ground state, and the screening part is the rest, which is negative where the electrons screen the hole better than at the reference. The final state is the one that an SCF with a closed shell reached, and there are no satellites, widths or intensities. Few atoms lie beside a dilute defect, so a shift doesn't show that its peak could be seen. A small v is a vacancy.", "lab_check": "This method missed its lab check, whose mark was a mean miss of 25%. On 36 shifts of a host's atom with one or two known bonds changed, r²SCAN's mean miss was 0.63 eV, or 56% of the measured shifts' mean size (59% in HSE06 and 52% in PBEsol). Of the 34 that were measured at 0.3 eV or more, it gave 33 the right sign and 1 almost no shift, but it gave the smaller shift of Si–H in silicon the wrong sign. All are lines of O, C, Si, Ge or As, so no metal's line was checked, and none was measured at a lone defect in a bulk crystal. They are of the same bond at a surface, at an interface or in a film, where its strain, screening and charge differ. Our shift was too large in 13 of the 14 where our defect was charged (mostly O–H), and too small in 15 of the 22 where it was neutral. On 6 shifts between two forms of a guest, mostly in heavily doped or implanted samples, r²SCAN's mean miss was 2.55 eV (89%), with every sign right. Most of that miss is from two shifts in SiO₂ between forms of opposite charge, which it made about 2.5 times too large.", "known_error": "In our tests in r²SCAN, a cell about twice as large moved 35 shifts at 16 charged defects by a mean 0.02 eV (1.5% of their mean size) and at most 0.08, and 12 shifts at 6 neutral ones by a mean 0.04 eV (6%) and at most 0.15, at a deep defect in silicon. A cutoff of 600 eV with harder PAW files for the light elements moved 20 shifts by a mean 0.01 eV (0.7%). Like atoms' core levels in the perfect cells differ by up to 0.04 eV, and mostly by under 0.01, so a shift of under 0.1 eV means little. Searching 47 defects again, with three times the random moves, found a state that was over 0.1 eV lower at 5 of their 154 stable charges (3%), all in oxides.", "notes": ["In the search for starts, the same atoms had a lower state as another defect, so this one is metastable.", "In the search for starts, another spin was too close to this closed shell to tell which is lower.", "Pt's own line isn't given, as this defect is the reference for Pt's other forms in this crystal.", "With one k-point, atoms that should be alike beside a deep defect in silicon can differ in their places and shifts, and the most shifted of them is the one given. This host's narrow gap probably gives it the same error.", "In our tests on a few gas molecules, the frozen core of this PAW file for Si made Si 2p shifts about 10% larger than all-electron ΔSCF's in PySCF with bonds to F or Cl, and about 20% with bonds to O."], "lines": [{"line": "Ge 2p", "atom": "Ge5", "which": "the Ge whose bonds the defect changes most, or one of several such, which is on or near a site of its own, 2.4 Å from the nearest part of the defect", "neighbours_in_r²SCAN": "3 Si at 2.35 to 2.40 Å and 1 Pt at 2.38 Å", "against": "the line of Ge in the perfect crystal", "shift_eV": {"r²SCAN": -1.15, "HSE06": -1.17, "PBEsol": -1.04}, "agreement_between_methods": "The three methods agree on the sign. They span 0.13 eV, or 12% of their mean size.", "parts_in_r²SCAN_eV": {"initial_state": -1.08, "screening": -0.07}, "alignment_and_images_included_in_r²SCAN_eV": -0.36, "reference_sites_in_r²SCAN": [{"neighbours": "4 Si at 2.40 Å", "Bader_charge_e": -0.35}]}, {"line": "Si 2p", "atom": "Si15", "which": "of the Si at and around the defect, the one with the largest initial-state shift, which is on or near a site of its own, 4.0 Å from the nearest part of the defect", "neighbours_in_r²SCAN": "4 Ge at 2.34 to 2.40 Å", "against": "the line of Si in the perfect crystal", "shift_eV": {"r²SCAN": -0.69, "HSE06": -0.7, "PBEsol": -0.64}, "agreement_between_methods": "The three methods agree on the sign. They span 0.06 eV, or 9% of their mean size.", "parts_in_r²SCAN_eV": {"initial_state": -0.67, "screening": -0.02}, "alignment_and_images_included_in_r²SCAN_eV": -0.35, "reference_sites_in_r²SCAN": [{"neighbours": "4 Ge at 2.40 Å", "Bader_charge_e": 0.35}]}], "structure_in_r²SCAN": {"shape": "One Pt lies on a 4-fold site of Si, with 4 Ge at 2.37 to 2.38 Å.", "largest_force_eV_per_Å": 0.03, "triplet_above_the_closed_shell_at_this_structure_and_k_point_eV": 0.28, "primitive_cell_Å": ["2.7734 -2.7734 0.0000", "-2.7734 0.0000 -2.7734", "2.7734 2.7734 0.0000"], "supercell_matrix": [[3, 6, 3], [3, 0, 3], [3, 0, -3]], "nearest_image_Å": 16.6}, "run_times": ["r²SCAN relaxation in VASP, with core levels and a triplet's single point (216 atoms): 2,126 s on 16 vCPUs (AMD EPYC).", "r²SCAN relaxation of the perfect cell in VASP, with core levels (216 atoms): 697 s on 16 vCPUs (AMD EPYC).", "r²SCAN single point in VASP, and its Bader charges in critic2, 2 runs (216 atoms): 763 to 859 s each on 16 vCPUs (AMD EPYC).", "r²SCAN single points without a core hole and with each, in VASP, from a semilocal warm-up, 4 runs (216 atoms): 912 to 1,031 s each on 16 vCPUs (AMD EPYC, Intel Xeon).", "HSE06 single point without a core hole, in VASP, from a semilocal warm-up, 4 runs (216 atoms): 1,515 to 2,449 s each on 16 vCPUs (AMD EPYC, Intel Xeon).", "HSE06 single point with a core hole, in VASP, from a semilocal warm-up, 4 runs (216 atoms): 1,244 to 1,674 s each on 16 vCPUs (AMD EPYC).", "PBEsol single points without a core hole and with each, in VASP, from a semilocal warm-up, 4 runs (216 atoms): 280 to 616 s each on 16 vCPUs (AMD EPYC, Intel Xeon).", "PBEsol single point without a core hole, in VASP, from a semilocal warm-up (216 atoms): 227 s on 16 vCPUs (Intel Xeon)."]}